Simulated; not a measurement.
{"formula": "La5InGa2", "space_group": "I4/mcm", "property": "orbital make-up of the electronic states", "method": {"name": "r²SCAN, with Löwdin's projections of the states", "program": "our DFT code", "known_error": "In our tests on 61 crystals, our DFT code and VASP agreed within 0.05 eV on a centre and 1 point on a share nine times in ten, but another choice of orbitals often changes a share by 10 to 60% of itself, and typically moves a centre by 0.1 eV, or by 0.3 for an early metal's d and 0.7 for a metal's p."}, "notes": ["Our DFT code projects the states on free atoms' orbitals, made orthogonal by Löwdin's method, and our own script averages over energy, so counts and shares are approximate.", "A shell's centre is the mean energy of the middle 80% of its filled states, over all its element's atoms, and its marks are the means around their 10% and 90% points. Its count includes its share of the bonds, so a formally empty shell has one too.", "Energies are from the Fermi level, and states are counted down to −12 eV, or −17 for La 5d, In 5s, In 5p, Ga 4s and Ga 4p. A shell may have gaps between its marks, so its centre is a mean and needn't be a level. Weight in a distant band can pull a mark far out, and the centre too.", "Densities of states are of both spins, and are converged to about 5%, except beside narrow peaks and in dips. Those at the Fermi level are averaged over about 0.1 eV, so beside a steep edge they take in its tail.", "The rest of the states lies in shells that aren't named, such as most elements' outer s, or in no orbital, as between the atoms. Most metals' empty p shells aren't projected on, so their neighbours' counts and shares take in part of that weight.", "The d shell of La is wide enough to take in part of the neighbours' states, so its weight in the filled states and at the Fermi level can be too high.", "The f shell of La is empty in the free atom, so its count is mixed in from other states, and its weight in the filled states and at the Fermi level depends much on the projection.", "These states are calculated without spin–orbit coupling, which would split In 5p."], "caution": "The crystal's structure or ground state is in some doubt; see the notes after the results.", "values": {"filled_shells": {"La 5d": {"electrons_per_atom": 2.1, "centre_eV": -1.31, "lower_mark_eV": -4.5, "upper_mark_eV": -0.3}, "La 4f": {"electrons_per_atom": 0.1, "centre_eV": -0.81, "lower_mark_eV": -2.9, "upper_mark_eV": -0.2}, "In 5s": {"electrons_per_atom": 1.2, "centre_eV": -5.28, "lower_mark_eV": -5.4, "upper_mark_eV": -4.5}, "In 5p": {"electrons_per_atom": 2.3, "centre_eV": -1.13, "lower_mark_eV": -2.2, "upper_mark_eV": -0.4}, "Ga 4s": {"electrons_per_atom": 1.2, "centre_eV": -5.83, "lower_mark_eV": -6.8, "upper_mark_eV": -4.1}, "Ga 4p": {"electrons_per_atom": 2.2, "centre_eV": -1.3, "lower_mark_eV": -3.3, "upper_mark_eV": -0.4}}, "states_at_the_fermi_level_per_eV_per_atom": 0.96, "mean_states_per_eV_per_atom_in_ranges_from_the_fermi_level": {"−1.5 to 0 eV": 1.05, "−0.3 to 0 eV": 0.66, "0 to 0.3 eV": 1.45, "0 to 1.5 eV": 1.26}, "shares_at_the_fermi_level_percent": {"La 5d": 70, "Ga 4p": 13, "La 4f": 7, "In 5p": 4, "Ga 4s": 1, "the rest": 5}, "states_at_the_fermi_level_per_eV_per_atom_of_its_element": {"La 5d": 1.08, "La 4f": 0.1, "In 5s": 0.022, "In 5p": 0.3, "Ga 4s": 0.033, "Ga 4p": 0.48}}, "structure": {"cell": {"a": 8.259, "c": 14.787}, "sites": [["La", "4c", 0, 0, 0], ["La", "16l", 0.1737, 0.6737, 0.1461], ["In", "4a", 0, 0, 0.25], ["Ga", "8h", 0.3844, 0.8844, 0]], "relaxed_in": "r²SCAN", "starting_structure": "a calculated one from the Alexandria database"}, "ground_state": {"method": "r²SCAN", "program": "our DFT code", "energy_above_hull_meV_per_atom": 7, "magnetic_order": "ferromagnetic", "kind_of_order_is_decided_in_this_method": false}, "notes_on_the_results": {"notes": ["Within 1.5 eV of the Fermi level the density of states, per eV and atom and averaged over about 0.1 eV, is highest (2.02) at the upper end of that range. Within 1.5 eV of the Fermi level it is lowest (0.59) at −0.20 eV.", "The remaining notes are on the crystal's structure and ground state.", "DFT often gives a metal weak moments that the real one lacks, so this one's may not be real."]}, "run_times": {"this_property": ["Our DFT code, r²SCAN single point with density of states, 2 runs (16 atoms, 5×5×5 k-mesh, 9×9×9 k-mesh for the density of states, spin-polarised): 98 s to 3.4 min each on 16 vCPUs (AMD EPYC)."]}}